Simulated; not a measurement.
{"formula": "(C2H6OS)(CH2Cl2)", "space_group": "P-1", "property": "electric field gradients and quadrupole couplings", "method": {"name": "r²SCAN+rVV10", "program": "dft", "known_error": "In our tests on 74 crystals, 83 quadrupole couplings of various elements lay typically 10% from the measured ones, and within 25% four times in five, though small ones can be far off."}, "notes": ["The gradients are for atoms at rest. Vzz is the tensor's principal value of largest size. A coupling is the size of eQVzz/h, for the isotope's tabulated quadrupole moment Q (Stone, IAEA, INDC(NDS)-0833, 2021). A site's number counts its element's sites in the structure's order.", "Our tests had no ²H. Where water or a CH₃, NH₃ or NH₄ group turns, a measured coupling is an average, and can be far smaller.", "The remaining notes are on the crystal's structure and ground state.", "In a crystal of molecules, the gap in r²SCAN+rVV10 was typically 35 to 45% narrower than by G₀W₀ in our tests."], "values": {"sites": {"C1": {"Vzz_1e21_V_per_m2": 2.0, "asymmetry": 0.36}, "C2": {"Vzz_1e21_V_per_m2": -5.36, "asymmetry": 0.71}, "C3": {"Vzz_1e21_V_per_m2": 2.01, "asymmetry": 0.23}, "H1": {"Vzz_1e21_V_per_m2": 2.79, "asymmetry": 0.02, "isotope": "2H", "quadrupole_coupling_size_MHz": 0.193, "highest_NQR_line_MHz": 0.146}, "H2": {"Vzz_1e21_V_per_m2": 2.59, "asymmetry": 0.04, "isotope": "2H", "quadrupole_coupling_size_MHz": 0.179, "highest_NQR_line_MHz": 0.136}, "H3": {"Vzz_1e21_V_per_m2": 2.76, "asymmetry": 0.03, "isotope": "2H", "quadrupole_coupling_size_MHz": 0.191, "highest_NQR_line_MHz": 0.145}, "H4": {"Vzz_1e21_V_per_m2": 2.56, "asymmetry": 0.04, "isotope": "2H", "quadrupole_coupling_size_MHz": 0.177, "highest_NQR_line_MHz": 0.134}, "H5": {"Vzz_1e21_V_per_m2": 2.59, "asymmetry": 0.03, "isotope": "2H", "quadrupole_coupling_size_MHz": 0.179, "highest_NQR_line_MHz": 0.136}, "H6": {"Vzz_1e21_V_per_m2": 2.77, "asymmetry": 0.03, "isotope": "2H", "quadrupole_coupling_size_MHz": 0.191, "highest_NQR_line_MHz": 0.145}, "H7": {"Vzz_1e21_V_per_m2": 2.76, "asymmetry": 0.03, "isotope": "2H", "quadrupole_coupling_size_MHz": 0.191, "highest_NQR_line_MHz": 0.144}, "H8": {"Vzz_1e21_V_per_m2": 2.79, "asymmetry": 0.02, "isotope": "2H", "quadrupole_coupling_size_MHz": 0.193, "highest_NQR_line_MHz": 0.146}, "O": {"Vzz_1e21_V_per_m2": 16.5, "asymmetry": 0.26, "isotope": "17O", "quadrupole_coupling_size_MHz": 10.2, "highest_NQR_line_MHz": 3.02}, "S": {"Vzz_1e21_V_per_m2": -19.9, "asymmetry": 0.27, "isotope": "33S", "quadrupole_coupling_size_MHz": 33.3, "highest_NQR_line_MHz": 16.9}, "Cl1": {"Vzz_1e21_V_per_m2": 35.5, "asymmetry": 0.06, "Vzz_axis": "towards a neighbouring C", "isotope": "35Cl", "quadrupole_coupling_size_MHz": 70.1, "highest_NQR_line_MHz": 35.1}, "Cl2": {"Vzz_1e21_V_per_m2": 35.8, "asymmetry": 0.06, "Vzz_axis": "towards a neighbouring C", "isotope": "35Cl", "quadrupole_coupling_size_MHz": 70.8, "highest_NQR_line_MHz": 35.4}}}, "structure": {"cell": {"a": 6.628, "b": 7.522, "c": 7.705, "alpha": 80.47, "beta": 79.09, "gamma": 65.64}, "sites": [["C", "2i", 0.0395, 0.4226, 0.2775], ["C", "2i", 0.2345, 0.0318, 0.8546], ["C", "2i", 0.4052, 0.47, 0.325], ["H", "2i", 0.0523, 0.44, 0.6619], ["H", "2i", 0.0568, 0.5963, 0.8131], ["H", "2i", 0.0837, 0.2973, 0.3781], ["H", "2i", 0.1136, 0.154, 0.9261], ["H", "2i", 0.2924, 0.8929, 0.9365], ["H", "2i", 0.2861, 0.605, 0.3804], ["H", "2i", 0.4355, 0.3439, 0.4248], ["H", "2i", 0.438, 0.5173, 0.7339], ["O", "2i", 0.2226, 0.6181, 0.0281], ["S", "2i", 0.2924, 0.429, 0.1484], ["Cl", "2i", 0.0965, 0.0045, 0.6891], ["Cl", "2i", 0.47, 0.0876, 0.7574]], "relaxed_in": "r²SCAN+rVV10", "starting_structure": "a measured one from the Crystallography Open Database"}, "ground_state": {"method": "r²SCAN+rVV10", "program": "dft", "energy_above_hull_meV_per_atom": 179, "magnetic_order": "none"}, "notes_on_the_results": {"notes": ["By Löwdin's projections, Cl1's p orbital along the axis of Vzz holds 1.28 electrons, and the two across it 1.95 each on average; Cl2's p orbital along the axis of Vzz holds 1.27 electrons, and the two across it 1.95 each on average. These counts move charge from anions to cations, so they compare only between sites with like neighbours, and to about 0.03 electron. In our tests such counts followed large changes of a gradient, but not always those of about 10%.", "The remaining notes are on the crystal's structure and ground state.", "Its volume ends 7% smaller than in the measured structure from which it began. The calculation leaves out thermal and zero-point expansion."]}, "run_times": {"this_property": ["r²SCAN+rVV10 single point with electric field gradients (30 atoms, 120 k-points): 9 s on 16 vCPUs (AMD EPYC).", "r²SCAN+rVV10 single point (30 atoms, 120 k-points): 19 s on 16 vCPUs (AMD EPYC).", "Together these used 7.5 vCPU-minutes."]}}